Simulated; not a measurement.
{"formula": "Ca2Bi2Se5", "space_group": "P-3m1", "property": "Seebeck coefficient against doping and temperature", "of": {"carriers": "holes"}, "method": {"name": "Boltzmann equation at a constant relaxation time, on HSE06's bands with spin–orbit coupling, as our own script fitted them to its levels and r²SCAN's", "program": "The DFT code and BoltzTraP2 26.3.1", "known_error": "In our tests on 16 doped crystals with gaps under 1 eV in r²SCAN, it missed 66 measured coefficients by 20 μV/K in the median, and nine in ten by under 70. Our checks add no k-points between the lines that a note describes, so a value can occasionally be off by several times what they show, above all where many bands cross near an edge, as in a supercell."}, "notes": ["Each mass is that of one parabolic band with as many holes and the same conductivity or Seebeck coefficient. Those are of the holes alone, and count the undoped crystal's own among them.", "The values without an axis are for grains of all orientations side by side.", "While one sign of carrier conducts, the coefficient depends on how the relaxation time changes with energy, and not on its length. The second set of values has scattering in proportion to the density of states, which in doped crystals missed measurements by more, nearly always falling short, and sometimes had the wrong sign.", "Doping only moves the Fermi level in the static crystal's bands, which is crude at 10²¹ per cm³. Phonon drag and polarons are left out, and whether the crystal can be so doped or so heated isn't calculated.", "The remaining notes are on the crystal's structure and ground state.", "The ground state's two gaps alone don't show whether spin–orbit coupling has inverted the bands.", "Without spin–orbit coupling, the gap in r²SCAN+rVV10 of a compound of Pb, Bi or Po can be far wider than the real one, as it is in PbTe and Bi₂Te₃.", "With spin–orbit coupling a gap in r²SCAN+rVV10 is usually too narrow, unless the bands are inverted, so it needn't be nearer the real one than the gap without."], "caution": "Some of these results are doubtful; see the notes after them.", "structure": {"cell": {"a": 4.163, "c": 16.638}, "sites": [["Ca", "2d", "1/3", "2/3", 0.1027], ["Bi", "2c", 0, 0, 0.3227], ["Se", "1a", 0, 0, 0], ["Se", "2d", "1/3", "2/3", 0.4147], ["Se", "2d", "1/3", "2/3", 0.7955]], "relaxed_in": "r²SCAN+rVV10", "starting_structure": "a calculated one, made by putting other elements into a structure from the Materials Project or the Crystallography Open Database and relaxing it with the learned potential PET-OMat"}, "values": {"net_doping_per_cm3": [1e+18, 1e+19, 1e+20, 1e+21], "seebeck_coefficient_microvolt_per_K": {"300 K": [403, 217, 78, 28], "600 K": [501, 307, 129, 57], "900 K": [257, 356, 175, 92]}, "seebeck_coefficient_with_scattering_by_density_of_states_microvolt_per_K": {"300 K": [329, 144, 48, 16], "600 K": [433, 242, 82, 2], "900 K": [78, 288, 116, 1]}, "seebeck_coefficient_by_axis_microvolt_per_K": {"a": {"300 K": [411, 226, 82, 29], "600 K": [508, 314, 132, 56], "900 K": [263, 360, 177, 90]}, "c": {"300 K": [348, 152, -47, 24], "600 K": [414, 218, 33, 92], "900 K": [159, 275, 111, 159]}}, "conductivity_over_relaxation_time_1e18_per_ohm_m_s": {"300 K": [0.049, 0.45, 3.2, 11], "600 K": [0.035, 0.34, 2.8, 11], "900 K": [0.043, 0.27, 2.3, 12]}, "conductivity_over_relaxation_time_by_axis_1e18_per_ohm_m_s": {"a": {"300 K": [0.063, 0.6, 4.7, 16], "600 K": [0.049, 0.47, 4.0, 17], "900 K": [0.061, 0.39, 3.4, 17]}, "c": {"300 K": [0.02, 0.16, 0.31, 0.81], "600 K": [0.0079, 0.07, 0.28, 0.88], "900 K": [0.007, 0.039, 0.22, 1.0]}}, "undoped_seebeck_coefficient_microvolt_per_K": {"600 K": -207, "900 K": -160}, "undoped_seebeck_coefficient_with_scattering_by_density_of_states_microvolt_per_K": {"600 K": -402, "900 K": -267}, "undoped_seebeck_coefficient_by_axis_microvolt_per_K": {"a": {"600 K": -200, "900 K": -158}, "c": {"600 K": -280, "900 K": -193}}, "undoped_conductivity_over_relaxation_time_1e18_per_ohm_m_s": {"600 K": 0.0022, "900 K": 0.038}, "undoped_conductivity_over_relaxation_time_by_axis_1e18_per_ohm_m_s": {"a": {"600 K": 0.003, "900 K": 0.054}, "c": {"600 K": 0.0006, "900 K": 0.0071}}, "undoped_carriers_of_each_sign_per_cm3": {"600 K": 2.2e+16, "900 K": 4.9e+17}, "fermi_level_below_the_valence_band_top_eV": {"300 K": [-0.06, 0.01, 0.12, 0.42], "600 K": [-0.18, -0.06, 0.09, 0.42], "900 K": [-0.32, -0.15, 0.05, 0.39]}, "conductivity_mass_in_electron_masses": {"300 K": [0.58, 0.62, 0.88, 2.6], "600 K": [0.81, 0.83, 1.0, 2.5], "900 K": [1.0, 1.1, 1.2, 2.4]}, "seebeck_mass_in_electron_masses": {"300 K": [0.49, 0.51, 0.58, 0.95], "600 K": [0.54, 0.54, 0.53, 0.97], "900 K": [0.55, 0.55, 0.55, 1.1]}, "highest_power_factor_over_relaxation_time_1e10_W_per_m_K2_s": {"300 K": 2.5, "600 K": 5.0, "900 K": 9.9}, "doping_at_that_power_factor_per_cm3": {"300 K": 3e+19, "600 K": 6e+19, "900 K": 1e+21}, "seebeck_coefficient_at_that_power_factor_microvolt_per_K": {"300 K": 142, "600 K": 170, "900 K": 92}, "with_a_coefficient_of_at_least_100_microvolt_per_K": {"highest_power_factor_over_relaxation_time_1e10_W_per_m_K2_s": {"900 K": 7.1}, "doping_at_that_power_factor_per_cm3": {"900 K": 1e+20}, "seebeck_coefficient_at_that_power_factor_microvolt_per_K": {"900 K": 172}}, "gap_of_these_bands_eV": 0.72}, "ground_state": {"method": "r²SCAN+rVV10", "program": "dft", "energy_above_hull_meV_per_atom": 15, "magnetic_order": "none"}, "notes_on_the_results": {"notes": ["The bands are r²SCAN's, corrected by a fit to HSE06's own levels at 34 k-points. Near the edges the fit misses a point that is left out of it by about 1 meV, on average.", "The bands have a gap of 0.72 eV, against a gap of 0.53 eV in r²SCAN with spin–orbit coupling. HSE06 was made self-consistent on a thin k-mesh, which can widen a narrow gap by about 0.05 eV.", "The sums count the calculated bands' states within 1.2 eV of the band edges, with BoltzTraP2's limit on the Fermi function's argument (fd._FD_XMAX) set to 60. For the second set, our script finds the mean squared velocity at each energy in bins of 0.005 meV, on up to eight randomly shifted k-meshes.", "BoltzTraP2 interpolated the bands from 355 k-points that symmetry leaves distinct, and misses further points near the edges by about 1 meV. The crystal's lattice planes lie up to 16.6 Å apart, so each k-point near a band edge was put on a line of 16 across the zone, at right angles to those planes. As a check, the sums were repeated with lines of half as many, and with a Fourier series that is smoother from one line to the next, each time with other random shifts. That changes the given tables of Seebeck coefficients and conductivities by 5% or less, with a coefficient's size taken as at least 86 μV/K and at most 500.", "The undoped crystal's own electrons and holes change the coefficient by 10 μV/K or more up to 10¹⁸ per cm³ at 900 K, and the second set's often at heavier doping and lower temperature too. Those values hang on the gap, and on giving electrons and holes the same relaxation time.", "The undoped values hang on the gap, and the coefficient above all on the assumption that electrons and holes have the same relaxation time. At 600 K they hold only for a perfect crystal, since a real one's defects can outnumber so few carriers. At 300 K so few carriers cross the gap that they aren't given.", "The highest power factor is sought among the dopings of 10¹⁷ to 10²¹ per cm³ that give the coefficient the carriers' own sign, and leave the Fermi level within 0.5 eV of the gap. At 900 K it is still rising at one of those limits. At 900 K its coefficient is under 100 μV/K in size, so the carriers' own conduction of heat would leave a poor thermoelectric."]}, "run_times": {"this_property": ["r²SCAN single point, 2 runs (9 atoms): 6 s (36 k-points) and 13 s (225 k-points) on 4 vCPUs (AMD EPYC).", "r²SCAN single point with band energies, 2 runs (9 atoms, 36 k-points): 7 s (bands at 5 k-points) and 18 s (bands at 59 k-points) on 4 vCPUs (AMD EPYC).", "r²SCAN+SOC single point with band energies, 3 runs (9 atoms, 36 k-points): from 12 s (bands at 27 k-points) to 20 s (bands at 32 k-points) on 16 vCPUs (AMD EPYC), summing to 46 s.", "r²SCAN+SOC single point with band energies (9 atoms, 36 k-points, bands at 4 k-points): 12 s on 4 vCPUs (AMD EPYC).", "Gaussian-process model of a hybrid's correction to the bands, 3 runs: 1 to 2 s each on 4 vCPUs (AMD EPYC), summing to 5 s.", "HSE06+SOC single point with band energies, 2 runs (9 atoms, 16 k-points, light settings): 2.2 min (bands at 12 k-points) and 3.3 min (bands at 18 k-points) on 16 vCPUs (AMD EPYC).", "r²SCAN+SOC single point with band energies, 3 runs (9 atoms, 36 k-points): from 22 s to 38 s (both of those: bands at 102 k-points) on 16 vCPUs (Intel Xeon), summing to 84 s.", "BoltzTraP2, band interpolation and Boltzmann transport, 3 runs (9 atoms, 6 bands): from 11 s (187 irreducible k-points) to 22 s (355 irreducible k-points) on 4 vCPUs (AMD EPYC), summing to 54 s.", "Together these used 2.2 vCPU-hours."]}}